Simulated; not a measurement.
{"formula": "CdZnS2", "space_group": "P3m1", "property": "dielectric response", "method": {"name": "r²SCAN perturbation theory, at 0 K", "program": "dft", "known_error": "In our tests against measurements, in r²SCAN, electronic permittivities of main-group and closed-shell compounds were typically 4% too high (65 crystals), and static ones under 20 were 4% off (85, mostly measured at room temperature)."}, "notes": ["The indices and the reflectance, at normal incidence, hold well below the gap and above the vibrations, and the polarisability is by Clausius and Mossotti's relation. A single permittivity is a mean over directions, and the single index and the reflectance follow from the mean electronic permittivity. The principal indices are listed lowest first, and the birefringence is their spread.", "Tensors have x along a and y in the plane of a and b, and a Born tensor is that of the atom at its site's listed position, with a row for each direction of the field. An element's sites are numbered in the structure's order.", "The listed frequencies are harmonic, at Γ and transverse, with each degenerate set given once. Stability away from Γ wasn't calculated.", "The static permittivity is for a cell that keeps its shape, so it leaves out any part from a piezoelectric strain.", "The remaining notes are on the crystal's structure and ground state.", "The gap in r²SCAN is typically 20 to 30% too narrow, by our tests."], "caution": "Some of these results are doubtful; see the notes after them.", "values": {"static_permittivity": 8.88, "electronic_permittivity": 5.44, "ionic_permittivity": 3.44, "refractive_index": 2.33, "principal_refractive_indices": [2.316, 2.316, 2.366], "birefringence": 0.05, "reflectance_below_the_gap": 0.16, "electronic_polarisability_Å3_per_formula_unit": 12.8, "static_permittivity_tensor": [[8.85, 0, 0], [0, 8.85, 0], [0, 0, 8.92]], "electronic_permittivity_tensor": [[5.36, 0, 0], [0, 5.36, 0], [0, 0, 5.6]], "born_charges_e": [{"site": "Cd", "mean": 2.09, "tensor": [[2.02, 0, 0], [0, 2.02, 0], [0, 0, 2.24]]}, {"site": "Zn", "mean": 2.07, "tensor": [[2.07, 0, 0], [0, 2.07, 0], [0, 0, 2.08]]}, {"site": "S1", "mean": -2.09, "tensor": [[-2.12, 0, 0], [0, -2.12, 0], [0, 0, -2.03]]}, {"site": "S2", "mean": -2.07, "tensor": [[-1.96, 0, 0], [0, -1.96, 0], [0, 0, -2.29]]}], "infrared_active_frequencies_cm-1": [54, 168, 234, 257, 260, 326], "permittivity_that_each_adds": [0.01, 0.02, 1.89, 1.05, 0.43, 0.04], "other_optical_frequencies_cm-1": [], "highest_polar_longitudinal_frequency_cm-1": 340}, "structure": {"cell": {"a": 3.965, "c": 6.576}, "sites": [["Cd", "1a", 0, 0, 0], ["Zn", "1b", "1/3", "2/3", 0.4932], ["S", "1a", 0, 0, 0.3852], ["S", "1b", "1/3", "2/3", 0.8468]], "relaxed_in": "r²SCAN", "starting_structure": "a calculated one from the Materials Project"}, "ground_state": {"method": "r²SCAN", "program": "dft", "energy_above_hull_meV_per_atom": 36, "magnetic_order": "none"}, "notes_on_the_results": {"notes": ["The k-mesh may be coarse for the vibrations. It wasn't refined further, since a small error in their forces would change the static permittivity by under 4%.", "Of the 3.44 that the ions add to the mean permittivity, 1.89 comes from the vibration at 234 cm⁻¹ (kinetic energy 70% S and 28% Zn), 1.05 from that at 257 cm⁻¹ (73% S and 19% Zn) and 0.43 from that at 260 cm⁻¹ (82% S and 17% Cd). The polar vibrations' mean frequency, weighted by what each adds and taken over inverse squares, is 244 cm⁻¹. That leaves out those under 234 cm⁻¹, which together add only 0.03.", "The lowest optical vibration's kinetic energy is 44% Zn, 35% Cd and 21% S, and the highest one's 96% S.", "The remaining notes are on the crystal's structure and ground state.", "Another structure of this formula, one built by analogy in space group I-42d, lies 28 meV per atom below the crystal."]}, "run_times": {"this_property": ["r²SCAN DFPT Γ-point phonons, permittivity and Born charges with their ground state (4 atoms, 196 k-points, further k-points of its own for the field's response): 40 s on 4 vCPUs (Intel Xeon)."]}}